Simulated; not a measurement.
{"formula": "Sr2(CN2)I2", "space_group": "C2/m", "property": "effective masses", "method": {"name": "r²SCAN+rVV10 without spin–orbit coupling or phonons, as the bare bands' conductivity masses, averaged over each edge's carriers at 300 K", "program": "The DFT code and BoltzTraP2 26.3.1", "known_error": "In our tests against HSE06 with spin–orbit coupling, r²SCAN's mean masses were 8% off for the electrons of 12 semiconductors and 13% off for the holes of nine, which were mostly too light."}, "notes": ["The layers lie in the ab plane.", "A carrier's mass is the harmonic mean over directions.", "The distance to the next band is the least at one k-point, among the states within 0.1 eV of the edge.", "Spin–orbit coupling on its heavy atoms can change the masses markedly.", "Coordinates of k are in the reciprocal axes of the conventional cell.", "The remaining notes are on the crystal's structure and ground state.", "The gap in r²SCAN+rVV10 is typically 20 to 30% too narrow, by our tests.", "With spin–orbit coupling a gap in r²SCAN+rVV10 is usually too narrow, so it needn't be nearer the real one than the gap without."], "caution": "Some of these results are doubtful; see the notes after them.", "values": {"electron_mass_mₑ": 0.51, "electron_masses_by_direction_mₑ": {"along b": 0.38, "at 19° from the normal to the bc plane": 0.55, "at 19° from c": 0.71}, "electron_mass_within_layers_mₑ": 0.45, "electron_density_of_states_mass_mₑ": 0.5, "effective_density_of_conduction_states_at_300_K_per_cm3": 8.8e+18, "conduction_bottom_at": "Γ", "distance_to_the_next_conduction_band_eV": 0.24, "hole_mass_mₑ": 1.2, "hole_masses_by_direction_mₑ": {"at 3° from [10−1]": 0.86, "along b": 0.91, "at 9° from [101]": 3.3}, "hole_mass_within_layers_mₑ": 1.0, "hole_density_of_states_mass_mₑ": 2.6, "effective_density_of_valence_states_at_300_K_per_cm3": 1e+20, "valence_top_at": "zone-boundary point k = (1, 0, −0.5)", "distance_to_the_next_valence_band_eV": 0.0}, "structure": {"cell": {"a": 9.897, "b": 4.367, "c": 8.925, "beta": 95.8}, "sites": [["Sr", "4i", 0.3166, 0, 0.1774], ["C", "2a", 0, 0, 0], ["N", "4i", 0.1164, 0, 0.9626], ["I", "4i", 0.3705, 0, 0.6606]], "relaxed_in": "r²SCAN+rVV10", "starting_structure": "a calculated one from the Open Quantum Materials Database"}, "ground_state": {"method": "r²SCAN+rVV10", "program": "dft", "energy_above_hull_meV_per_atom": 0, "magnetic_order": "none"}, "notes_on_the_results": {"notes": ["HSE06 puts the valence top at zone-boundary point k = (1, 0, 0), so the holes' masses may differ from these."]}, "run_times": {"this_property": ["r²SCAN+rVV10 single point with band energies (7 atoms, 48 k-points, bands at 86 k-points): 13 s on 4 vCPUs (Intel Xeon).", "r²SCAN+rVV10 single point with band energies, 4 runs (7 atoms, 48 k-points): from 7 s (bands at 288 k-points) to 9 s (bands at 320 k-points) on 16 vCPUs (AMD EPYC), summing to 31 s.", "BoltzTraP2, band interpolation and Boltzmann transport (7 atoms, 6 bands, 599 irreducible k-points): 7 s on 4 vCPUs (AMD EPYC).", "Together these used 9.6 vCPU-minutes."]}}